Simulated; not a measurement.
{"material": "amorphous Hf₇₀Ta₁₆Si₁₄ oxide", "family": "amorphous high-κ oxides", "design": {"base": "Hf", "second": "Si", "second_percent": 14, "third": "Ta", "third_percent": 16, "fourth": null, "fourth_percent": 0, "nitrogen": 0}, "nominal_atomic_percent": {"Hf": 22.73, "O": 67.53, "Si": 4.55, "Ta": 5.19}, "method": "One cell of this glass, which learned potentials quenched from the melt and DFT then relaxed. One cell's values scatter about the glass's. Springs kept the hot anions from pairing. So fast a quench leaves more disorder than a real glass has, and the composition may really crystallise or unmix. VASP then calculated the cells in r²SCAN+rVV10 at one k-point, without spin. A learned potential proposes how the ions follow a strain or a field, and directions in which it slides are pinned. That can leave one cell's modulus a fifth too high. The moduli are Voigt's averages, an upper bound. Neighbours are counted within 1.32 times the cation's usual distance to its three nearest anions, and their means are over the cations. The mean bond length averages each kind of bond's median. The formation energy is from the elements' crystals and molecules, with no correction. The electrons' responses are plain r²SCAN's. The spectrum is of independent electrons on a finer mesh, with the empty bands raised by HSE06's shift. Tauc's line is fitted where α is 30,000 to 200,000 per cm, and no gap is given where it ends well below the cells' lowest transitions. The index is at 633 nm, from ε∞ in a finite field, with that spectrum's dispersion.", "check_against_measurements": {"summary": "Against measurements on dense films and bulk glasses of oxides and oxynitrides, this method's mean error, and its root-mean-square error in a change, were: density 1% low and 5% (45 cases); Young's modulus 18% low and 21% (29 cases); index 1% high and 3% (34 cases); dielectric constant κ 3% low and 37% (76 cases); Tauc gap 13% low and 23% (31 cases, and 1 with no value). Over amorphous materials of all sorts, they were 1% high and 2% for 50 bond lengths, and 1% high and 13% for 53 coordination numbers. No formation energy or thermal conductivity was compared.", "properties": {"density": {"bar": "met", "least_change_taken_as_resolved": "12%"}, "Young's modulus": {"bar": "missed, with an error in a change of 21% (23% among films), against a bar of 11% and 64% for predicting no change", "least_change_taken_as_resolved": "26%"}, "refractive index": {"bar": "missed, with an error in a change of 4.1% among films, against a bar of 3.5% and 19% for predicting no change", "least_change_taken_as_resolved": "7%"}, "dielectric constant κ": {"bar": "missed, with an error in a change of 37% (45% among films), against a bar of 15% and 90% for predicting no change", "least_change_taken_as_resolved": "57%"}, "Tauc gap": {"bar": "missed, with an error in a change of 23%, against a bar of 9% and 39% for predicting no change", "least_change_taken_as_resolved": "26%"}, "mean bond length": {"bar": "missed, with an error in a change of 2.7% among films, against a bar of 2% and 22% for predicting no change", "least_change_taken_as_resolved": "4%"}, "mean coordination number": {"bar": "missed, with an error in a change of 13% (15% among films), against a bar of 10% and 69% for predicting no change", "least_change_taken_as_resolved": "17%"}}}, "atoms_in_the_cell": {"Hf": 23, "O": 66, "Si": 5, "Ta": 4}, "density_g_per_cm3": 8.147, "youngs_modulus_gpa": 125.067, "mean_coordination": 6.094, "mean_bond_length_angstrom": 2.057, "formation_energy_ev_per_atom": -3.501, "static_dielectric_constant": 16.173, "refractive_index": 2.009, "tauc_gap_ev": 5.007, "bulk_modulus_gpa": 97.987, "shear_modulus_gpa": 48.578, "electronic_dielectric_constant": 3.921, "hse06_gap_between_levels_at_gamma_ev": 4.664, "failures": [], "structure_from_the_learned_potential": {"cubic_cell_side_angstrom": 10.787, "positions_angstrom": {"Hf": [[2.983, 0.836, 1.77], [10.324, 0.557, 10.717], [4.127, 4.341, 0.642], [2.014, 5.282, 8.887], [2.582, 4.067, 3.58], [0.295, 0.32, 7.199], [10.6, 8.194, 10.432], [3.558, 1.153, 5.679], [5.888, 10.521, 2.994], [2.881, 1.926, 9.54], [0.279, 1.717, 4.202], [0.364, 5.463, 1.567], [7.424, 8.751, 0.329], [0.06, 4.98, 5.524], [6.394, 1.749, 0.36], [5.532, 8.486, 5.725], [8.179, 0.23, 5.582], [7.079, 5.465, 6.076], [8.311, 8.732, 8.134], [5.908, 2.996, 3.492], [8.457, 2.219, 8.552], [9.42, 5.75, 8.596], [5.626, 0.082, 8.195]], "O": [[9.622, 3.026, 3.75], [2.441, 8.719, 10.508], [3.738, 0.031, 3.903], [6.767, 9.575, 9.248], [3.363, 7.322, 2.339], [6.381, 2.302, 9.06], [0.365, 5.114, 7.683], [1.677, 0.845, 0.121], [10.207, 10.616, 3.94], [8.346, 1.463, 10.39], [7.565, 9.66, 4.059], [3.39, 2.517, 0.629], [4.121, 9.673, 1.682], [8.736, 7.272, 10.157], [6.808, 4.382, 4.467], [0.643, 5.25, 3.549], [4.164, 3.826, 9.234], [4.26, 9.254, 8.414], [9.457, 9.906, 6.868], [0.6, 6.871, 5.846], [5.102, 1.415, 2.087], [10.239, 7.755, 8.129], [7.024, 9.426, 6.698], [9.078, 9.646, 9.949], [1.64, 3.418, 9.341], [2.155, 4.628, 1.588], [3.056, 5.523, 7.211], [1.911, 7.464, 8.277], [4.79, 10.458, 6.278], [4.729, 0.754, 9.969], [3.288, 5.536, 4.655], [2.321, 0.469, 8.129], [10.283, 9.707, 1.197], [5.164, 8.746, 3.804], [5.25, 6.564, 6.347], [7.569, 2.522, 2.124], [3.463, 7.974, 5.54], [9.543, 7.931, 3.841], [5.95, 3.658, 0.49], [10.328, 1.409, 8.747], [8.633, 4.064, 9.036], [4.132, 2.713, 4.632], [1.312, 9.278, 6.883], [6.608, 1.153, 4.361], [9.564, 4.3, 1.431], [1.929, 2.053, 3.009], [4.386, 1.998, 7.504], [7.171, 7.255, 4.854], [6.899, 10.495, 1.245], [7.578, 7.896, 2.146], [7.832, 6.804, 7.692], [4.477, 4.213, 2.621], [9.015, 4.952, 6.299], [7.35, 1.076, 7.204], [3.425, 6.15, 10.524], [9.805, 1.48, 6.0], [1.435, 8.285, 4.032], [6.126, 4.145, 7.256], [1.789, 10.032, 2.469], [5.654, 7.804, 0.172], [1.57, 0.841, 5.643], [1.249, 3.393, 5.189], [10.123, 1.697, 1.62], [0.259, 7.478, 1.573], [0.347, 6.062, 10.144], [0.593, 9.839, 9.346]], "Si": [[3.646, 6.341, 5.967], [5.282, 3.217, 8.212], [9.162, 2.91, 2.175], [0.746, 7.764, 7.122], [7.95, 8.086, 3.692]], "Ta": [[3.873, 7.854, 0.614], [3.136, 8.892, 3.487], [2.44, 9.346, 8.664], [0.06, 9.071, 2.98]]}}, "structure_relaxed_by_dft": {"cubic_cell_side_angstrom": 10.709, "positions_angstrom": {"Hf": [[3.002, 0.802, 1.762], [10.264, 0.571, 10.655], [4.122, 4.312, 0.62], [1.977, 5.213, 8.843], [2.57, 4.035, 3.531], [0.284, 0.302, 7.124], [10.543, 8.156, 10.313], [3.47, 1.202, 5.615], [5.851, 10.433, 3.028], [2.85, 1.877, 9.465], [0.265, 1.663, 4.087], [0.405, 5.437, 1.531], [7.399, 8.729, 0.332], [0.015, 4.833, 5.463], [6.384, 1.731, 0.407], [5.389, 8.454, 5.883], [8.122, 0.268, 5.509], [7.001, 5.458, 6.047], [8.249, 8.692, 8.07], [5.879, 3.018, 3.458], [8.403, 2.241, 8.511], [9.324, 5.691, 8.501], [5.615, 0.116, 8.083]], "O": [[9.586, 3.122, 3.797], [2.621, 8.766, 10.353], [3.675, 0.066, 3.84], [6.714, 9.556, 9.208], [3.316, 7.281, 2.353], [6.291, 2.229, 9.032], [0.342, 5.0, 7.627], [1.64, 0.852, 0.129], [10.063, 10.517, 3.914], [8.329, 1.498, 10.364], [7.534, 9.602, 4.035], [3.452, 2.45, 0.597], [4.166, 9.583, 1.71], [8.665, 7.278, 10.072], [6.808, 4.407, 4.408], [0.685, 5.198, 3.51], [4.131, 3.833, 9.184], [4.327, 9.017, 8.022], [9.39, 9.821, 6.779], [0.557, 6.731, 5.798], [5.088, 1.413, 2.107], [10.158, 7.684, 8.054], [6.94, 9.437, 6.682], [9.043, 9.636, 9.805], [1.597, 3.361, 9.32], [2.148, 4.54, 1.511], [2.975, 5.401, 7.145], [1.895, 7.386, 8.219], [4.754, 10.502, 6.168], [4.594, 0.614, 9.827], [3.315, 5.489, 4.594], [2.338, 0.449, 7.976], [10.105, 9.624, 1.175], [5.089, 8.725, 3.939], [5.163, 6.484, 6.391], [7.545, 2.509, 2.145], [3.357, 7.881, 5.537], [9.422, 7.787, 3.748], [5.961, 3.644, 0.518], [10.258, 1.406, 8.683], [8.508, 4.065, 9.087], [4.127, 2.736, 4.594], [1.302, 9.181, 6.8], [6.588, 1.184, 4.349], [9.514, 4.287, 1.411], [1.95, 2.034, 2.966], [4.308, 2.029, 7.451], [7.067, 7.246, 4.905], [6.876, 10.46, 1.267], [7.362, 7.848, 2.161], [7.732, 6.779, 7.637], [4.451, 4.212, 2.589], [8.915, 4.887, 6.352], [7.315, 1.118, 7.163], [3.382, 6.129, 10.46], [9.743, 1.5, 5.934], [1.369, 8.274, 4.082], [6.134, 4.084, 7.229], [1.763, 9.917, 2.404], [5.663, 7.723, 0.115], [1.508, 0.76, 5.519], [1.291, 3.316, 5.162], [10.096, 1.681, 1.755], [0.357, 7.457, 1.532], [0.339, 6.02, 10.059], [0.655, 9.751, 9.257]], "Si": [[3.588, 6.253, 5.94], [5.236, 3.2, 8.17], [9.119, 2.938, 2.215], [0.739, 7.668, 7.039], [7.821, 8.01, 3.687]], "Ta": [[3.909, 7.805, 0.618], [3.1, 8.809, 3.512], [2.526, 9.262, 8.498], [0.023, 8.971, 2.958]]}}, "run_times": ["melt and quench on the learned potential PET-MAD-S 1.6 (with VASP's single points, to correct its pressure), 6 runs (98 to 102 atoms): 5,696 to 6,839 s each on 4 vCPUs (AMD EPYC).", "r²SCAN+rVV10 relaxation in VASP, 6 runs (98 to 102 atoms): 456 to 976 s each on 16 vCPUs (AMD EPYC).", "r²SCAN response to a field in VASP, 4 runs (98 to 102 atoms): 1,357 to 2,882 s each on 16 vCPUs (AMD EPYC, Intel Xeon).", "r²SCAN+rVV10 force constants in VASP, 4 runs (98 to 102 atoms): 730 to 1,311 s each on 16 vCPUs (AMD EPYC).", "r²SCAN+rVV10 elastic constants in VASP, 6 runs (98 to 102 atoms): 791 to 1,374 s each on 16 vCPUs (AMD EPYC, Intel Xeon).", "HSE06 levels in VASP, 4 runs (98 to 102 atoms): 149 to 263 s each on 16 vCPUs (AMD EPYC, Intel Xeon).", "r²SCAN optical spectrum in VASP, 4 runs (98 to 102 atoms): 424 to 789 s each on 16 vCPUs (AMD EPYC, Intel Xeon)."]}